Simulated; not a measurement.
{"formula": "CsV4Se8O24Cl", "space_group": "I4", "property": "magnetic ground state among collinear orders", "method": {"name": "r²SCAN+U (U = 1 eV on V)", "program": "dft", "known_error": "On oxides and halides with a U in our tests, it told rightly whether a magnet has a net moment or is an antiferromagnet in 158 of 184, missed measured ordered moments by 0.3 μB on average, and gave an order to 10 of 11 that really have none. Its competing phases and elements may have used any of our builds. Put on one zero, their energies agreed within 0.13 meV per atom in nine of ten, but about one magnetic run in fifty ended in another state."}, "notes": ["The moments are spins alone, and a site's is that within a sphere whose radius is about 0.4 of its atom's shortest bond.", "A label such as O6 counts that element's sites, in the structure's order.", "A U can give moments to a compound with one d electron that really has none, as it does the metal SrVO₃, and VO₂, whose ions really pair."], "caution": "Some of these results are doubtful; see the notes after them.", "structure": {"cell": {"a": 12.937, "c": 7.086}, "sites": [["Cs", "2a", 0, 0, 0.0025], ["V", "8c", 0.2432, 0.2536, 0.7889], ["Se", "8c", 0.0329, 0.2305, 0.5068], ["Se", "8c", 0.0532, 0.6581, 0.008], ["Cl", "2a", 0, 0, 0.5019], ["O", "8c", 0.0395, 0.3763, 0.5098], ["O", "8c", 0.1021, 0.7207, 0.1954], ["O", "8c", 0.1044, 0.7212, 0.8224], ["O", "8c", 0.1065, 0.2055, 0.6959], ["O", "8c", 0.1092, 0.2078, 0.3196], ["O", "8c", 0.2101, 0.2742, 0.0094]], "relaxed_in": "r²SCAN+U (U = 1 eV on V)", "starting_structure": "a measured one from the Crystallography Open Database"}, "values": {"magnetic_order": "ferromagnetic", "kind_of_order_is_decided_in_this_method": false, "net_moment_μB_per_formula_unit": 4.0, "magnetisation_T": 0.079, "site_moments_μB": {"V": 0.72, "O6": -0.11}, "list_of_orders": [{"order": "spins opposed in none of the V–V pairs at 3.55 Å, half at 6.43 Å and none at 7.09 Å", "energy_meV_per_magnetic_atom": -0.1}, {"order": "parallel spins", "energy_meV_per_magnetic_atom": 0}, {"order": "spins opposed in none of the V–V pairs at 3.55 Å, all at 6.43 Å and none at 7.09 Å", "energy_meV_per_magnetic_atom": 0.2}, {"order": "spins opposed in half of the V–V pairs at 3.55 Å, none at 6.43 Å and all at 7.09 Å", "energy_meV_per_magnetic_atom": 0.9}, {"order": "spins opposed in all of the V–V pairs at 3.55 Å, none at 6.43 Å and none at 7.09 Å", "energy_meV_per_magnetic_atom": 1.7}]}, "ground_state": {"method": "r²SCAN+U", "program": "dft", "energy_above_hull_meV_per_atom": 0}, "notes_on_the_results": {"notes": ["By their coarse meshes of k-points, the list's energies can be several meV off.", "The magnetic order is undecided, since the lowest states are too close to rank with confidence. One of them has opposed spins and no net moment, and the values are for another. The pairs that O bridges at over 140° are V–O–V at 3.55 Å (143°).", "No state is clearly lower than this one, of those found from 13 collinear starts. The list's distances and energies, per V, are from rougher runs with fewer k-points, on the structure relaxed from parallel spins. With the full k-points, and relaxed only where that promised a gain, the best other state lies 0.1 meV per V lower. That is so slight that parallel spins are shown by convention. The gap depends on the order: in r²SCAN+U and on the same k-points, another state, with opposed spins and no net moment, has a gap that is 0.05 eV wider. In the rougher runs, an opposed order at +1.9 meV per V has a gap in r²SCAN+U that is 0.29 eV wider than parallel spins'. The list leaves out further states, from +1.0 up.", "The electrons with a U may settle in several states, and this is the lowest that a search found in this cell."]}}